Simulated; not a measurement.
{"formula": "Cs2Ni2PdS4", "space_group": "Fmmm", "property": "electric field gradients and quadrupole couplings", "method": {"name": "r²SCAN+rVV10", "program": "our DFT code", "known_error": "In our tests on 74 crystals, 83 quadrupole couplings of various elements lay typically 10% from the measured ones, and within 25% four times in five, though small ones can be far off."}, "notes": ["The gradients are for atoms at rest. Vzz is the tensor's principal value of largest size. A coupling is the size of eQVzz/h, for the isotope's tabulated quadrupole moment Q (Stone, IAEA, INDC(NDS)-0833, 2021).", "The gradient at Ni is less sure than the known error says. In our repeats of gradients over 0.3 × 10²¹ V/m² that passed our other checks, our DFT code's and VASP's sizes differed by over a quarter at 17 of 48 sites of Ni and 12 of 44 of Ir, against 4% of all others.", "The remaining notes are on the crystal's structure and ground state.", "The gap in r²SCAN+rVV10 is typically 20 to 30% too narrow, by our tests."], "caution": "Some of these results are doubtful; see the notes after them.", "structure": {"cell": {"a": 5.914, "b": 10.462, "c": 14.082}, "sites": [["Cs", "8i", 0, 0, 0.3363], ["Ni", "8e", 0.25, 0.25, 0], ["Pd", "4a", 0, 0, 0], ["S", "16m", 0, 0.1768, 0.103]], "relaxed_in": "r²SCAN+rVV10", "starting_structure": "a calculated one from the Open Quantum Materials Database"}, "values": {"sites": {"Cs": {"Vzz_1e21_V_per_m2": -6.68, "asymmetry": 0.29, "isotope": "133Cs", "quadrupole_coupling_size_MHz": 0.554, "highest_NQR_line_MHz": 0.118}, "Ni": {"Vzz_1e21_V_per_m2": -12.0, "asymmetry": 0.43, "isotope": "61Ni", "quadrupole_coupling_size_MHz": 47.1, "highest_NQR_line_MHz": 24.3}, "Pd": {"Vzz_1e21_V_per_m2": null}, "S": {"Vzz_1e21_V_per_m2": 2.28, "asymmetry": 0.98, "isotope": "33S", "quadrupole_coupling_size_MHz": 3.83, "highest_NQR_line_MHz": 2.2}}}, "ground_state": {"method": "r²SCAN+rVV10", "program": "our DFT code", "energy_above_hull_meV_per_atom": 4, "magnetic_order": "none"}, "notes_on_the_results": {"notes": ["In 10²¹ V/m², Vzz comes out as +4.89 (asymmetry 0.11) at Pd. That isn't given as a value, since it's what is left of large parts that cancel, on which our codes have disagreed.", "By Löwdin's projections, S's p orbital along the axis of Vzz holds 1.50 electrons, and the two across it 1.54 each on average. These counts move charge from anions to cations, so they compare only between sites with like neighbours, and to about 0.03 electron. In our tests an imbalance of under 0.2 electron followed the gradient poorly.", "Where the asymmetry is near 1, Vzz's sign and axis say little."]}, "run_times": {"this_property": ["Our DFT code, r²SCAN+rVV10 single point with electric field gradients (9 atoms, 240 k-points): 13 s on 4 vCPUs (AMD EPYC).", "Our DFT code, r²SCAN+rVV10 single point (9 atoms, 240 k-points): 23 s on 4 vCPUs (AMD EPYC).", "Together these used 2.4 vCPU-minutes."]}}